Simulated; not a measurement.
{"formula": "BaNiO3", "space_group": "P6_3/mmc", "property": "infrared spectrum", "method": {"name": "r²SCAN+U (U = 2.4 eV on Ni), from the harmonic vibrations at Γ and the Born charges", "program": "dft", "known_error": "In our tests of r²SCAN on 200 measured infrared and Raman lines of 41 crystals, half of the frequencies were within 1.6% and nine in ten within 7%, soft ones worst, but no intensity was compared with a measurement."}, "notes": ["By symmetry, the optical modes are A1g + E1g + 3E2g, seen in Raman spectra alone; 2A2u + 3E1u, seen in infrared spectra alone; and A2g + 2B1g + B1u + 2B2u + 2E2u, seen in neither.", "The lines are at their harmonic, transverse frequencies. Stability away from Γ wasn't calculated. Only some are described one by one, mostly the strongest. Intensities are areas, averaged over directions and for a mole of the formula as it's written. A relative one has the largest as 100, and is null where symmetry forbids the line. Brackets give the direction of the field that is absorbed. Only the main shares of the kinetic energy are given. A line with no motion named may still stretch bonds.", "The remaining notes are on the crystal's structure and ground state.", "In a compound of low-spin Fe, Co or Ni without moments, the gap in r²SCAN+U can be too wide as well as too narrow."], "caution": "Some of these results are doubtful; see the notes after them.", "values": {"infrared_active_lines": 5, "strongest_line_cm-1": 488, "its_intensity_km_per_mol": 1506, "total_intensity_km_per_mol": 2707, "highest_polar_longitudinal_frequency_cm-1": 668, "lines": [{"frequency_cm-1": 33, "symmetry": "A2u (∥ c)", "relative_intensity": 8, "raman_active": false, "kinetic_energy": "Ba 44%, Ni 30%, O 26%"}, {"frequency_cm-1": 140, "symmetry": "E1u (⊥ c)", "relative_intensity": 24, "raman_active": false, "kinetic_energy": "Ba 43%, Ni 31%, O 25%"}, {"frequency_cm-1": 488, "symmetry": "A2u (∥ c)", "relative_intensity": 100, "raman_active": false, "kinetic_energy": "O 55%, Ni 45%", "motion": "stretches Ni–O"}, {"frequency_cm-1": 617, "symmetry": "E1u (⊥ c)", "relative_intensity": 46, "raman_active": false, "kinetic_energy": "O 61%, Ni 39%", "motion": "stretches Ni–O"}, {"frequency_cm-1": 647, "symmetry": "B2u", "relative_intensity": null, "raman_active": false, "kinetic_energy": "O 53%, Ni 47%", "motion": "stretches Ni–O"}], "all_absorbing_lines_cm-1": [33, 140, 430, 488, 617], "their_relative_intensities": [8, 24, 1, 100, 46]}, "structure": {"cell": {"a": 5.65, "c": 4.779}, "sites": [["Ba", "2c", "1/3", "2/3", 0.25], ["Ni", "2a", 0, 0, 0], ["O", "6h", 0.8531, 0.7062, 0.25]], "relaxed_in": "r²SCAN+U (U = 2.4 eV on Ni)", "starting_structure": "a measured one from the Crystallography Open Database"}, "ground_state": {"method": "r²SCAN+U", "program": "dft", "energy_above_hull_meV_per_atom": 0, "magnetic_order": "none"}, "notes_on_the_results": {"notes": ["The Born charges, as means over directions and each element's atoms, are 3.06 for Ba, 2.45 for Ni and −1.84 for O.", "The polar mode at 33 cm⁻¹ is so soft that a small error in the forces would move it far."]}, "run_times": {"this_property": ["r²SCAN+U DFPT Γ-point phonons, permittivity and Born charges with their ground state (10 atoms, 150 k-points, 6×6×6 k-mesh for the field's response in a reduced basis): 3.2 min on 16 vCPUs (AMD EPYC)."]}}